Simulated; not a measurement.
{"formula": "Sm3Co3Ga", "space_group": "Cmcm", "property": "magnetic ground state among collinear orders", "method": {"name": "r²SCAN", "program": "our DFT code", "known_error": "On metals of V to Ni other than oxides and halides in our tests, it told rightly whether a magnet has a net moment or is an antiferromagnet in 82 of 96, made strong magnets' net moments 14% too large on average, and gave moments to 13 of 22 that have no magnetic order. Its competing phases and elements may have used one too. Put on one zero, their energies agreed within 0.13 meV per atom in nine of ten, but about one magnetic run in fifty ended in another state."}, "notes": ["The moments are spins alone, and a site's is that within a sphere whose radius is about 0.4 of its atom's shortest bond.", "A label such as Sm1 counts that element's sites, in the structure's order.", "Sm is calculated as trivalent, with its 4f electrons held in the core, so their moment and levels are left out. Its PAW file is pslibrary's, regenerated with an added f projector that was set by agreement with VASP.", "r²SCAN puts the magnetic metals Cr, Fe and Co too low in energy beside many of their compounds, so one that has been made can seem unstable, most of all where that element is among its competing phases.", "r²SCAN can give a metal moments that are too large, or that the real one lacks, and can choose the wrong order."], "caution": "Some of these results are doubtful; see the notes after them.", "structure": {"cell": {"a": 4.278, "b": 10.446, "c": 12.588}, "sites": [["Sm", "4c", 0, -0.0184, 0.25], ["Sm", "8f", 0, 0.2705, 0.1061], ["Co", "4c", 0, 0.664, 0.25], ["Co", "8f", 0, 0.4349, 0.5865], ["Ga", "4a", 0, 0, 0]], "relaxed_in": "r²SCAN", "starting_structure": "a calculated one from the Materials Project"}, "values": {"magnetic_order_without_4f_moments": "antiferromagnetic", "kind_of_order_is_decided_in_this_method": true, "net_moment_without_4f_moments_μB_per_formula_unit": 0.0, "site_moments_without_4f_moments_μB": {"Sm1": [0.06, -0.06], "Sm2": [0.12, -0.12], "Co1": [1.45, -1.45], "Co2": [1.48, -1.48]}, "list_of_orders": [{"order": "the ground state's order (spins opposed in none of the Co1–Co2 pairs at 2.32 Å, none of the Co2–Co2 pairs at 2.57 Å, none of the Co1–Co1 pairs at 4.27 Å and all of the Co2–Co2 pairs at 4.88 Å)", "energy_meV_per_magnetic_atom": -8.2}, {"order": "parallel spins", "energy_meV_per_magnetic_atom": 0}, {"order": "spins opposed in none of the Co1–Co2 pairs at 2.32 Å, none of the Co2–Co2 pairs at 2.57 Å, all of the Co1–Co1 pairs at 4.27 Å and half of the Co2–Co2 pairs at 4.88 Å", "energy_meV_per_magnetic_atom": 9.8}, {"order": "spins opposed in all of the Co1–Co2 pairs at 2.32 Å, none of the Co2–Co2 pairs at 2.57 Å, none of the Co1–Co1 pairs at 4.27 Å and all of the Co2–Co2 pairs at 4.88 Å (0.9 μB on Co)", "energy_meV_per_magnetic_atom": 182}]}, "ground_state": {"method": "r²SCAN", "program": "our DFT code", "energy_above_hull_meV_per_atom": 50}, "notes_on_the_results": {"notes": ["By their coarse meshes of k-points, the list's energies can be several meV off.", "Spins are parallel out to 4.86 Å, and opposed in all of the Co2–Co2 pairs at 4.92 Å and in none at 4.99 Å. The spins form alternating (100) layers, 2.1 Å apart.", "This is the lowest state found from 22 collinear starts. The list's distances and energies, per Co, are from rougher runs with fewer k-points, on the structure relaxed from parallel spins. With the two compared states relaxed and with the full k-points, this state lies 10.9 meV per Co below parallel spins. The list leaves out further states, from +35 up."]}}